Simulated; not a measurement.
{"formula": "YBi3Cr4O12", "space_group": "Pm", "property": "band gap and magnetic moments under pressure", "method": {"name": "r²SCAN+U (U = 1 eV on Cr), from cells of slightly less and more volume with the shape and atoms relaxed, at 0 K", "program": "dft", "known_error": "In our tests of r²SCAN on nine mostly stiff crystals without moments, the gap's dE/d ln V was on average 1.0 eV from the measured one and its dE/dP 7 meV per GPa, though a soft crystal's error per GPa can be many times that, and those tests say nothing of a magnet's slopes."}, "notes": ["The slopes leave out spin–orbit coupling, which can change them.", "The remaining notes are on the crystal's structure and ground state.", "In our tests on oxides, the gap in r²SCAN with a U missed measured ones by 0.5 eV on average, and was about as often too wide as too narrow.", "With spin–orbit coupling a gap in r²SCAN+U is usually too narrow, so it needn't be nearer the real one than the gap without.", "r²SCAN+U can choose the wrong magnetic order, or give one to a crystal that really has none."], "values": {"gap_slope_with_pressure_meV_per_GPa": 8.6, "gap_slope_with_log_volume_eV": -1.68, "least_direct_gap_slope_with_log_volume_eV": -2.03, "log_moment_slope_with_log_volume": 0.25, "hydrostatic_bulk_modulus_GPa": 194}, "structure": {"cell": {"a": 5.367, "b": 7.697, "c": 5.566, "beta": 90.03}, "sites": [["Y", "1a", -0.0003, 0, 0.0013], ["Bi", "1a", 0.4752, 0, 0.5101], ["Bi", "1b", 0.4964, 0.5, 0.6098], ["Bi", "1b", 0.9783, 0.5, 0.1077], ["Cr", "2c", 0.4846, 0.2467, 0.063], ["Cr", "2c", 0.9847, 0.2476, 0.5616], ["O", "1a", 0.5868, 0, 0.0862], ["O", "1a", 0.8948, 0, 0.5967], ["O", "1b", 0.076, 0.5, 0.538], ["O", "1b", 0.3952, 0.5, 0.0406], ["O", "2c", 0.1788, 0.1987, 0.2603], ["O", "2c", 0.2771, 0.1983, 0.7732], ["O", "2c", 0.6796, 0.292, 0.3636], ["O", "2c", 0.7885, 0.2893, 0.8621]], "relaxed_in": "r²SCAN+U (U = 1 eV on Cr)", "starting_structure": "a guess, made by putting other elements into another crystal's structure, and relaxing or resizing it with learned potentials"}, "ground_state": {"method": "r²SCAN+U", "program": "dft", "energy_above_hull_meV_per_atom": 19, "band_gap_eV": 2.61, "band_gap_with_spin_orbit_eV": 2.29, "magnetic_order": "antiferromagnetic"}, "notes_on_the_results": {"notes": ["With 2% less and more volume (steps of 0.02 in ln V), and the shape and atoms relaxed, in the same magnetic order, the pressure changes by +4.05 and −3.71 GPa, which is a bulk modulus of 194 GPa. Each 1% of volume changes a by 0.30%, b by 0.33% and c by 0.37%, and the angles too.", "The r²SCAN+U gap changes by +33 meV when squeezed and by −34 meV when stretched, so dE/d ln V is −1.68 eV and dE/dP is 8.6 meV per GPa.", "The least direct gap changes by +39 meV when squeezed and by −42 meV when stretched, so its dE/d ln V is −2.03 eV and its dE/dP is 10.5 meV per GPa.", "The integral of the spin density's size, which is 0.60 μB per atom, changes by −0.50% when squeezed and by +0.51% when stretched, so d ln m/d ln V is 0.25."]}, "run_times": {"this_property": ["r²SCAN+U relaxation in a fixed cell, 7 runs (20 atoms, 180 k-points, spin-polarised): from 47 s (1 step) to 2.4 min (5 steps) on 16 vCPUs (AMD EPYC), summing to 12 min.", "r²SCAN+U single point with band energies, 3 runs (20 atoms, 180 k-points, spin-polarised): from 41 s (bands at 102 k-points) to 67 s (bands at 103 k-points) on 16 vCPUs (AMD EPYC), summing to 2.6 min.", "Together these used 3.9 vCPU-hours."]}}